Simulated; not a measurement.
{"formula": "Ti5In3", "space_group": "Fmmm", "property": "a calculation that gave no result", "of": {"calculation": "the spins' linear response", "settings": {"transition": "Néel", "functional": "r2SCAN"}}, "method": {"name": "the spins' linear response, for the crystal as relaxed in r²SCAN", "program": "dft"}, "notes": ["The remaining notes are on the crystal's structure and ground state.", "r²SCAN can give a metal moments that are too large, or that the real one lacks, and can choose the wrong order."], "caution": "The crystal's structure or ground state is in some doubt; see the notes after the results.", "structure": {"cell": {"a": 5.948, "b": 8.617, "c": 11.855}, "sites": [["Ti", "4a", 0, 0, 0], ["Ti", "16j", 0.25, 0.25, 0.1205], ["In", "4b", 0, 0, 0.5], ["In", "8i", 0, 0, 0.2441]], "relaxed_in": "r²SCAN", "starting_structure": "a calculated one from the Alexandria database"}, "ground_state": {"method": "r²SCAN", "program": "dft", "energy_above_hull_meV_per_atom": 40, "magnetic_order": "antiferromagnetic"}, "notes_on_the_results": {"notes": ["The calculation in r²SCAN gave no ordering temperature. The response didn't end in the time that it was given, so there are no values.", "The remaining notes are on the crystal's structure and ground state.", "The crystal's relaxation moved far from the starting structure.", "Another structure of this formula, one from Alexandria in space group Cmmm, lies 14 meV per atom below the crystal.", "In its magnetic order, a distortion strains the crystal by up to 0.2%, which is averaged out in the structure that is given."]}, "run_times": {"this_calculation": ["r²SCAN single point (16 atoms, 60 k-points, spin-polarised, light settings): 7 s on 16 vCPUs (Intel Xeon).", "r²SCAN single point with exchange couplings, unfinished (16 atoms, 350 k-points, spin-polarised): 5.0 h on 16 vCPUs (Intel Xeon).", "Together these used 80 vCPU-hours."]}}